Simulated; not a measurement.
{"formula": "KSrTbWO6", "space_group": "F-43m", "property": "refractive index and optical absorption", "method": {"name": "r²SCAN by independent particles, moved to HSE06's gap, without excitons, local fields, phonons or spin–orbit coupling", "program": "our DFT code", "known_error": "We have no test with 4f electrons held in the core, and in our tests on 54 other crystals with direct gaps over 1.2 eV, it missed the refractive index measured below the gap by 3% on average."}, "notes": ["If p, d or f levels of W form a band edge, spin–orbit coupling mixes them, which can brighten a weak or forbidden transition, though not one that parity forbids. The 4f electrons of Tb are held in the core, so every transition from or to them is missing, and the real crystal can absorb light below these onsets.", "The onsets share the error of HSE06's gap. In our tests on 25 oxides of early transition metals to which it gave 2 to 4 eV, HSE06 missed the measured gap, mostly an edge of absorption, by 0.4 eV on average, and was usually too wide.", "Coordinates of k are in the reciprocal axes of the conventional cell.", "The remaining notes are on the crystal's structure and ground state.", "Tb is calculated as trivalent, with its 4f electrons held in the core, so their moment and levels are left out. Its PAW file is pslibrary's, regenerated with an added f projector that was set by agreement with VASP.", "Tb's filled 4f level can really lie above the anions' bands, and narrow the gap greatly.", "The gap in r²SCAN is usually too narrow, unless a real 4f level lies inside it.", "The ground state's values with spin–orbit coupling are our DFT code's without it, plus the changes that VASP finds in r²SCAN, since our DFT code can't add it with our PAW files that hold 4f electrons in the core."], "caution": "Some of these results are doubtful; see the notes after them.", "values": {"refractive_index_at_long_wavelengths": 2.03, "electronic_permittivity": 4.11, "refractive_index_at_589_nm": 2.09, "abbe_number": 24, "onset_of_direct_absorption_at_1_per_μm_eV": 4.47, "onset_above_band_gap_eV": 0.52, "onset_of_direct_absorption_at_10_per_μm_eV": 4.56, "direct_absorption_at_589_nm_per_μm": 0, "efficiency_of_an_ideal_solar_cell_0.5_μm_thick_by_direct_absorption_percent": 0.0}, "structure": {"cell": {"a": 8.304}, "sites": [["K", "4a", 0, 0, 0], ["Sr", "4b", 0.5, 0.5, 0.5], ["Tb", "4c", 0.25, 0.25, 0.25], ["W", "4d", 0.75, 0.75, 0.75], ["O", "24g", 0.519, 0.25, 0.25]], "relaxed_in": "r²SCAN", "starting_structure": "a calculated one from the Materials Project"}, "ground_state": {"method": "r²SCAN", "program": "our DFT code", "energy_above_hull_meV_per_atom": 36, "magnetic_order_without_4f_moments": "none"}, "notes_on_the_results": {"notes": ["Every transition is moved up by 0.97 eV, which makes the least direct gap 3.99 eV, as in HSE06. The band gap in HSE06 is 3.95 eV, and without phonons nothing is absorbed between the two.", "The transition across r²SCAN's least direct gap, at a point near k = (0.57, 0, 0), is forbidden or nearly so: its Kane energy 2|p|²/m is under 0.01 eV. The first transition at that point whose mean Kane energy is 1 eV or more lies 0.61 eV higher.", "Direct absorption that is under 1 per μm, but can still matter in a thick piece, begins at the least direct gap of 3.99 eV.", "Up to 11 eV, the mean ε₂, smoothed by 0.1 eV, has peaks of 7.7 at 5.9 eV and 4.7 at 10.1 eV.", "Spin–orbit coupling, which is left out, narrows the least direct gap by an estimated 0.14 eV, and may move the onsets by as much."]}, "run_times": {"this_property": ["Our DFT code, HSE06 single point with band energies (10 atoms, 4×4×4 k-mesh, bands at 1 k-point): 17 s on 16 vCPUs (Intel Xeon).", "Our DFT code, r²SCAN single point with independent-particle optics (10 atoms, 5×5×5 k-mesh, 86 bands, k·p interpolation between the k-points): 24 s on 4 vCPUs (Intel Xeon).", "Our DFT code, r²SCAN single point with independent-particle optics (10 atoms, 5×5×5 k-mesh, 1 k-point for the optics, 32 empty bands): 10 s on 4 vCPUs (Intel Xeon).", "Together these used 6.8 vCPU-minutes."]}}